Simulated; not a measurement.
{"material": "amorphous SiO₂/largely crystalline HfO₂ with an oxide layer of 50% Pr and 50% W", "family": "dipole layers between amorphous silica and largely crystalline hafnia", "design": {"dopant": "Pr", "codopant": "W", "share": 50}, "added_cations_1e14_per_cm2": {"Pr": 3.63, "W": 3.63}, "method": "Learned potentials made this structure. NEP89 quenched the two films, and PET-MAD relaxed them, and then, with every mass set to 25 u, melted the middle of the stack at 5000 K, held it at 3200 K for 4.5 ps, cooled it to 1400 K in 9 ps and then to 100 K, and relaxed it. r²SCAN in our DFT code at 500 eV (PAW, Γ point, dipole correction) then relaxed it for up to 12 steps, towards 0.12 eV/Å. Atoms tagged 0 stayed where the potentials put them, and those tagged 2 moved as one body. The undoped stacks' and crystalline oxides' values were calculated beforehand in our DFT code, with the same PAW files. A threshold shift is the vacuum step of a blank, which is the same stack with a layer of HfO₂, less this stack's. The learned potential is poor for open 4f shells, so it melted La in place of Pr, and only the DFT relaxation tells the two apart. There Pr is trivalent, with its 4f electrons held in the core, so their levels are left out of the gap.", "check_against_measurements": "This method missed its check: for six elements, differences between mean shifts were 0.32 V off, where 0.25 was allowed and predicting no change gives 0.44. That supports a large change's direction, and not its size. The other quantities are unchecked. No measured shift was compared for Pr. No measured shift was compared for W.", "limits": "There is no silicon channel, gate metal or fixed charge, and the layer was put at the interface by hand. The potentials have no explicit long-range electrostatics. PET-MAD's energies favour large dipoles more than r²SCAN's do, so it probably exaggerates differences between layers. The slab's free faces can set its gap. The melt's height is fixed by an assumed volume for each oxide, which the added thickness mostly repeats.", "note": "This is one small glass. Its step scatters from glass to glass by 0.6 to 1.2 V, depending on the layer, so only the mean of many is a prediction. A state's shares are as our DFT code divides it among the atoms, and another division would give other shares.", "caution": "Some of these results are doubtful; see the notes after them.", "zero_of_the_shifts": "The blank only adds HfO₂ to HfO₂, which should shift nothing, yet its vacuum step lies 0.26 ± 0.05 V from that of the stack with no layer, for an unknown cause. So the zero of these shifts is unsure by about that much, and those from the blank were mostly more negative than the measured ones.", "threshold_shift_of_all_cells_V": {"mean": -0.408, "standard_error": 0.081, "cells": 127, "mean_from_the_stack_with_no_layer": -0.145}, "r2SCAN": {"vacuum_step_hafnia_less_silica_eV": -1.971, "slab_gap_eV": 2.829, "highest_filled_state_shares": {"O": 0.94, "Si": 0.03, "Hf": 0.01, "W": 0.01, "Pr": 0.02}, "lowest_empty_state_shares": {"O": 0.38, "Si": 0.0, "Hf": 0.62, "W": 0.0, "Pr": 0.0}, "threshold_shift_V": 0.296, "largest_force_left_eV_per_angstrom": 0.08, "dopants": {"Pr": {"effective_coordination_number": 5.74, "oxygen_bond_angstrom": 2.43, "share_of_its_oxygens_on_Si": 0.48, "share_of_its_oxygens_on_Hf": 0.1}, "W": {"effective_coordination_number": 4.2, "oxygen_bond_angstrom": 1.813, "share_of_its_oxygens_on_Si": 0.26, "share_of_its_oxygens_on_Hf": 0.26}}, "Si_O_Si_bridges": 41, "oxygens_on_one_Si": 14, "O_O_bonds": 0}, "structure_from_the_learned_potentials": {"cell_angstrom": [10.5, 10.5, 30.0], "elements": "O O O Si O O O Si Si Si O O O O Si O O O O O O O O O O Si Si O O O Si Si O Si O O Si O O O Si Si Si O Si O O Si O O O O O O O O Si O Si O O Si Si O Si O Si Si O Si O O O Hf O O Hf O O Hf O O O Hf O O Hf Hf Hf O O Hf Hf O O O Hf Hf O O O O O O O Hf O Hf Hf Hf O O O O O O O Hf O O Hf O O Hf O Hf O O O Hf Hf O Hf O O O O O O O O Hf Hf O O O W O O O O O O O W O Pr O O W O Pr O O O O O W Pr Pr", "tags": "10011101101011011000001010011010111000100000101001110010001011000011011122122111111212222111221121222212211112121222111122112111111121211222212111111111111111111111111111", "positions_angstrom": [[6.591, 10.159, 12.278], [8.244, 7.063, 5.034], [1.873, 1.411, 6.853], [1.142, 1.379, 14.987], [3.623, 3.603, 10.448], [2.827, 5.908, 9.686], [1.326, 9.439, 7.122], [6.74, 5.437, 10.674], [10.211, 2.834, 9.439], [7.905, 9.722, 8.329], [5.209, 5.507, 10.109], [9.821, 8.393, 6.312], [0.64, 4.962, 15.07], [7.82, 1.956, 12.758], [4.308, 3.884, 6.242], [7.819, 10.435, 14.516], [6.622, 1.518, 10.456], [9.495, 9.501, 8.659], [7.973, 9.884, 5.118], [5.726, 4.216, 5.519], [7.394, 2.097, 5.386], [3.8, 10.243, 7.347], [0.91, 3.435, 17.147], [7.485, 3.846, 7.435], [7.551, 5.873, 9.335], [7.238, 3.66, 5.823], [0.405, 1.994, 6.602], [1.287, 2.717, 9.824], [3.03, 8.853, 11.956], [1.698, 5.361, 7.589], [1.406, 4.865, 16.522], [2.68, 9.256, 7.97], [2.866, 1.067, 11.142], [2.7, 0.356, 17.47], [9.225, 2.15, 10.536], [7.784, 0.582, 7.448], [1.443, 4.853, 6.058], [3.001, 4.612, 5.548], [7.916, 7.483, 15.024], [8.394, 4.509, 5.044], [8.338, 4.94, 8.293], [3.43, 1.327, 7.243], [1.965, 6.646, 8.528], [0.536, 7.417, 8.585], [6.257, 10.453, 10.725], [4.382, 4.26, 7.846], [9.547, 4.29, 9.201], [0.031, 8.687, 7.715], [7.431, 8.528, 7.291], [2.353, 9.631, 9.509], [0.994, 10.387, 14.431], [9.332, 4.979, 12.928], [0.649, 3.451, 5.966], [0.347, 5.81, 5.255], [7.161, 9.589, 9.717], [4.195, 2.248, 6.155], [9.213, 5.822, 5.57], [9.158, 5.789, 7.197], [6.877, 0.785, 13.439], [9.852, 1.128, 5.722], [6.63, 6.321, 11.991], [2.838, 2.249, 10.042], [8.248, 0.815, 5.895], [3.086, 7.684, 7.909], [8.273, 8.459, 5.875], [10.147, 2.132, 7.998], [3.219, 9.986, 10.859], [4.002, 4.753, 9.37], [3.798, 1.894, 8.715], [7.764, 2.416, 11.2], [0.01, 7.368, 13.626], [4.77, 10.006, 10.372], [9.206, 1.056, 22.69], [5.283, 9.892, 23.391], [9.559, 5.956, 20.602], [4.009, 2.75, 24.589], [5.482, 6.213, 23.078], [1.332, 10.267, 20.882], [9.576, 7.942, 22.289], [3.43, 4.23, 20.56], [1.818, 6.463, 21.302], [6.916, 9.286, 21.583], [2.636, 6.594, 14.216], [2.902, 7.776, 24.335], [4.916, 4.815, 14.276], [1.114, 4.426, 22.896], [5.376, 2.68, 23.048], [7.836, 1.013, 24.227], [0.445, 6.422, 22.878], [5.173, 7.312, 14.257], [10.204, 2.716, 20.912], [7.623, 0.539, 20.871], [2.662, 4.429, 24.198], [3.463, 9.73, 24.784], [9.016, 3.986, 22.503], [7.298, 6.763, 22.054], [0.044, 2.624, 23.155], [3.119, 0.872, 20.737], [6.082, 8.161, 23.88], [6.931, 6.0, 24.576], [3.868, 4.333, 22.553], [6.397, 4.398, 22.671], [0.857, 6.171, 17.326], [8.796, 9.534, 24.189], [1.208, 8.371, 23.426], [0.66, 6.414, 19.34], [1.739, 8.085, 19.446], [5.453, 9.29, 18.626], [8.666, 4.045, 20.475], [8.057, 7.635, 23.75], [9.259, 9.862, 20.666], [9.205, 2.683, 24.708], [1.55, 9.728, 17.492], [1.531, 2.759, 24.761], [1.633, 6.184, 24.639], [1.186, 0.767, 23.22], [4.524, 4.276, 18.908], [8.277, 7.826, 20.566], [2.374, 1.243, 16.178], [6.843, 7.66, 19.191], [10.294, 9.863, 22.627], [3.936, 7.803, 22.677], [9.542, 9.175, 16.492], [5.996, 2.694, 18.846], [6.22, 0.07, 24.966], [5.63, 5.978, 18.759], [4.312, 7.596, 18.825], [2.169, 2.614, 21.0], [7.401, 2.497, 20.621], [3.359, 7.723, 20.607], [0.87, 2.7, 19.295], [3.412, 7.778, 16.336], [7.968, 4.326, 24.074], [4.194, 9.631, 20.455], [6.499, 0.952, 22.662], [9.734, 7.982, 19.059], [6.391, 0.473, 19.312], [6.73, 2.765, 24.557], [9.361, 6.059, 24.086], [3.886, 0.954, 22.713], [4.087, 6.041, 24.597], [0.343, 9.71, 19.141], [2.762, 1.149, 24.359], [4.162, 10.234, 17.511], [10.139, 1.736, 15.716], [1.558, 5.499, 12.065], [9.322, 2.869, 16.95], [2.556, 1.318, 18.81], [1.822, 2.537, 14.155], [10.34, 1.107, 18.574], [9.628, 3.807, 18.67], [7.232, 3.94, 11.095], [8.606, 4.093, 15.944], [7.069, 4.594, 19.176], [4.148, 6.436, 15.46], [6.698, 9.211, 16.957], [1.276, 8.42, 15.389], [1.768, 4.632, 19.434], [7.866, 2.138, 17.633], [7.976, 9.079, 15.736], [4.697, 2.413, 20.674], [4.072, 2.77, 15.161], [5.512, 6.016, 16.748], [5.166, 2.405, 17.173], [3.005, 4.894, 16.265], [5.606, 1.408, 14.103], [4.638, 6.067, 20.823], [0.396, 5.664, 13.382], [7.131, 5.423, 14.093], [3.805, 6.729, 12.23]]}, "structure_after_r2SCAN": {"cell_angstrom": [10.5, 10.5, 30.0], "elements": "O O O Si O O O Si Si Si O O O O Si O O O O O O O O O O Si Si O O O Si Si O Si O O Si O O O Si Si Si O Si O O Si O O O O O O O O Si O Si O O Si Si O Si O Si Si O Si O O O Hf O O Hf O O Hf O O O Hf O O Hf Hf Hf O O Hf Hf O O O Hf Hf O O O O O O O Hf O Hf Hf Hf O O O O O O O Hf O O Hf O O Hf O Hf O O O Hf Hf O Hf O O O O O O O O Hf Hf O O O W O O O O O O O W O Pr O O W O Pr O O O O O W Pr Pr", "tags": "10011101101011011000001010011010111000100000101001110010001011000011011122122111111212222111221121222212211112121222111122112111111121211222212111111111111111111111111111", "positions_angstrom": [[6.554, 10.335, 12.28], [8.244, 7.063, 5.034], [1.873, 1.411, 6.853], [1.294, 1.86, 15.015], [3.648, 3.612, 10.451], [2.83, 5.91, 9.688], [1.326, 9.439, 7.122], [6.76, 5.512, 10.64], [10.231, 2.855, 9.427], [7.905, 9.722, 8.329], [5.21, 5.531, 10.119], [9.821, 8.393, 6.312], [0.766, 5.385, 15.138], [7.804, 2.116, 12.726], [4.308, 3.884, 6.242], [7.819, 10.717, 14.506], [6.661, 1.613, 10.398], [9.495, 9.501, 8.659], [7.973, 9.884, 5.118], [5.726, 4.216, 5.519], [7.394, 2.097, 5.386], [3.8, 10.243, 7.347], [1.038, 3.921, 17.223], [7.485, 3.846, 7.435], [7.548, 5.932, 9.284], [7.238, 3.66, 5.823], [0.405, 1.994, 6.602], [1.308, 2.758, 9.8], [3.172, 8.884, 11.931], [1.698, 5.361, 7.589], [1.56, 5.329, 16.576], [2.68, 9.256, 7.97], [2.858, 1.086, 11.137], [2.823, 0.861, 17.488], [9.264, 2.19, 10.547], [7.784, 0.582, 7.448], [1.443, 4.853, 6.058], [3.001, 4.612, 5.548], [8.054, 7.833, 15.129], [8.394, 4.509, 5.044], [8.338, 4.94, 8.293], [3.43, 1.327, 7.243], [1.965, 6.646, 8.528], [0.536, 7.417, 8.585], [6.274, 10.561, 10.7], [4.382, 4.26, 7.846], [9.552, 4.306, 9.194], [0.031, 8.687, 7.715], [7.431, 8.528, 7.291], [2.374, 9.641, 9.509], [1.167, 10.857, 14.5], [9.41, 5.433, 13.036], [0.649, 3.451, 5.966], [0.347, 5.81, 5.255], [7.187, 9.645, 9.74], [4.195, 2.248, 6.155], [9.213, 5.822, 5.57], [9.158, 5.789, 7.197], [6.829, 0.992, 13.412], [9.852, 1.128, 5.722], [6.651, 6.431, 11.937], [2.848, 2.267, 10.037], [8.248, 0.815, 5.895], [3.086, 7.684, 7.909], [8.273, 8.459, 5.875], [10.147, 2.132, 7.998], [3.267, 10.021, 10.834], [4.008, 4.767, 9.371], [3.798, 1.894, 8.715], [7.792, 2.507, 11.157], [0.169, 7.8, 13.688], [4.799, 10.126, 10.299], [9.255, 1.558, 22.715], [5.331, 10.394, 23.416], [9.628, 6.454, 20.647], [4.057, 3.252, 24.613], [5.53, 6.715, 23.103], [1.461, 10.713, 20.901], [9.626, 8.452, 22.326], [3.554, 4.686, 20.577], [1.832, 7.041, 21.328], [7.045, 9.787, 21.634], [2.745, 6.983, 14.277], [2.95, 8.277, 24.36], [4.955, 5.214, 14.202], [1.163, 4.928, 22.92], [5.424, 3.182, 23.073], [7.884, 1.515, 24.251], [0.493, 6.924, 22.903], [5.366, 7.665, 14.258], [10.286, 3.223, 20.947], [7.713, 1.044, 20.902], [2.71, 4.931, 24.222], [3.511, 10.232, 24.808], [9.06, 4.478, 22.53], [7.353, 7.256, 22.08], [0.092, 3.126, 23.18], [3.23, 1.348, 20.754], [6.13, 8.663, 23.905], [6.979, 6.502, 24.6], [3.917, 4.835, 22.577], [6.445, 4.9, 22.696], [1.012, 6.653, 17.356], [8.844, 10.036, 24.213], [1.256, 8.872, 23.45], [0.742, 6.903, 19.371], [1.854, 8.554, 19.389], [5.558, 9.768, 18.656], [8.744, 4.546, 20.49], [8.105, 8.136, 23.774], [9.363, 10.377, 20.68], [9.253, 3.185, 24.732], [1.668, 10.239, 17.49], [1.58, 3.261, 24.785], [1.681, 6.686, 24.664], [1.234, 1.269, 23.244], [4.646, 4.735, 18.924], [8.36, 8.32, 20.597], [2.512, 1.789, 16.223], [6.925, 8.123, 19.243], [10.342, 10.365, 22.651], [3.984, 8.305, 22.701], [9.696, 9.625, 16.471], [6.115, 3.165, 18.822], [6.268, 0.572, 24.991], [5.721, 6.446, 18.755], [4.414, 8.077, 18.832], [2.261, 3.077, 21.033], [7.494, 2.996, 20.646], [3.435, 8.219, 20.607], [0.974, 3.195, 19.342], [3.588, 8.286, 16.309], [8.017, 4.828, 24.098], [4.319, 10.106, 20.499], [6.548, 1.454, 22.686], [9.835, 8.479, 19.094], [6.491, 0.959, 19.338], [6.778, 3.267, 24.581], [9.409, 6.561, 24.11], [3.934, 1.456, 22.737], [4.136, 6.543, 24.622], [0.459, 10.196, 19.157], [2.81, 1.651, 24.384], [4.282, 10.726, 17.546], [10.293, 2.255, 15.733], [1.657, 5.813, 12.147], [9.458, 3.37, 16.974], [2.674, 1.804, 18.841], [1.978, 2.998, 14.155], [10.466, 1.603, 18.611], [9.737, 4.314, 18.699], [7.295, 4.035, 11.029], [8.708, 4.578, 15.969], [7.179, 5.088, 19.174], [4.255, 6.891, 15.46], [6.853, 9.64, 17.031], [1.422, 8.869, 15.431], [1.884, 5.138, 19.507], [8.013, 2.615, 17.659], [8.099, 9.455, 15.783], [4.796, 2.889, 20.714], [4.206, 3.185, 15.109], [5.628, 6.445, 16.744], [5.326, 2.879, 17.146], [3.157, 5.341, 16.32], [5.565, 1.642, 14.068], [4.68, 6.546, 20.834], [0.5, 6.081, 13.458], [7.212, 5.883, 14.138], [3.942, 6.765, 12.243]]}, "notes_on_the_results": {"known_limit": "Where our DFT code holds a lanthanide's 4f shell in the core, it uses pslibrary's PAW files with an added f projector. That projector was set by agreement with VASP, so a repeat in VASP isn't wholly independent. "}, "run_times": ["melt and quench of 2 cells with the learned potential PET-MAD, 64 runs (170 atoms): 2,576 to 5,684 s each on 4 vCPUs (AMD EPYC, Intel Xeon).", "r²SCAN relaxation in our DFT code, 128 runs (170 atoms): 158 to 1,750 s each on 16 vCPUs (AMD EPYC, Intel Xeon).", "HSE06 single point in our DFT code, 4 runs (170 atoms): 580 to 999 s each on 16 vCPUs (AMD EPYC, Intel Xeon)."]}